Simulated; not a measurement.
{"formula": "CsCaHF2", "space_group": "P4/mmm", "property": "effective masses", "method": {"name": "r²SCAN without spin–orbit coupling or phonons, as the bare bands' conductivity masses, averaged over each edge's carriers at 300 K", "program": "The DFT code and BoltzTraP2 26.3.1", "known_error": "In our tests against HSE06 with spin–orbit coupling, r²SCAN's mean masses were 8% off for the electrons of 12 semiconductors and 13% off for the holes of nine, which were mostly too light."}, "notes": ["A carrier's mass is the harmonic mean over directions.", "The distance to the next band is the least at one k-point, among the states within 0.1 eV of the edge.", "The remaining notes are on the crystal's structure and ground state.", "The gap in r²SCAN is typically 20 to 30% too narrow, by our tests."], "caution": "Some of these results are doubtful; see the notes after them.", "values": {"electron_mass_mₑ": 0.81, "electron_masses_by_direction_mₑ": {"in the ab plane": 0.72, "along c": 1.1}, "electron_density_of_states_mass_mₑ": 1.4, "effective_density_of_conduction_states_at_300_K_per_cm3": 4.2e+19, "conduction_bottom_at": "R", "distance_to_the_next_conduction_band_eV": 0.12, "hole_mass_mₑ": 0.97, "hole_masses_by_direction_mₑ": {"in the ab plane": 1.2, "along c": 0.69}, "hole_density_of_states_mass_mₑ": 1.6, "effective_density_of_valence_states_at_300_K_per_cm3": 4.9e+19, "valence_top_at": "R", "distance_to_the_next_valence_band_eV": "over 3"}, "structure": {"cell": {"a": 4.523, "c": 4.562}, "sites": [["Cs", "1a", 0, 0, 0], ["Ca", "1d", 0.5, 0.5, 0.5], ["H", "1c", 0.5, 0.5, 0], ["F", "2e", 0, 0.5, 0.5]], "relaxed_in": "r²SCAN", "starting_structure": "a calculated one from the Alexandria database"}, "ground_state": {"method": "r²SCAN", "program": "dft", "energy_above_hull_meV_per_atom": 3, "magnetic_order": "none"}, "notes_on_the_results": {"notes": ["Holes, whose edge lies at R: 1.21 mₑ in the ab plane and 0.69 along c, with a harmonic mean of 0.97. Their density-of-states mass, with all bands and valleys, is 1.56 mₑ. At the edge's own wavevector, the next band lies 3.39 eV lower. Among the states within 0.1 eV of the edge, that vertical distance falls to about 3.28 eV.", "HSE06 puts the conduction bottom at X, so the electrons' masses may differ from these."]}, "run_times": {"this_property": ["r²SCAN single point with band energies, 6 runs (5 atoms, 5×5×5 k-mesh): from 5 s (bands at 9 k-points) to 12 s (bands at 246 k-points) on 4 vCPUs, summing to 55 s.", "BoltzTraP2, band interpolation and Boltzmann transport (5 atoms, 4 bands, 549 irreducible k-points): 28 s on 4 vCPUs (AMD EPYC).", "Together these used 5.5 vCPU-minutes."]}}